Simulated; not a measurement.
{"formula": "CaVMnP2", "space_group": "I-4m2", "property": "magnetic ground state among collinear orders", "method": {"name": "r²SCAN", "program": "dft", "known_error": "On metals of V to Ni other than oxides and halides in our tests, it told rightly whether a magnet has a net moment or is an antiferromagnet in 82 of 96, made strong magnets' net moments 14% too large on average, and gave moments to 13 of 22 that have no magnetic order. Its competing phases and elements may have used any of our builds. Put on one zero, their energies agreed within 0.13 meV per atom in nine of ten, but about one magnetic run in fifty ended in another state."}, "notes": ["The moments are spins alone, and a site's is that within a sphere whose radius is about 0.4 of its atom's shortest bond.", "Moments that are too large can reverse the polarisation's sign, as they do in iron.", "In our tests r²SCAN made most magnetic metals' net moments too large, a few by over half. A weak moment can be several times too large, and even a large one may not be real."], "caution": "Some of these results are doubtful; see the notes after them.", "values": {"magnetic_order": "ferrimagnetic", "kind_of_order_is_decided_in_this_method": true, "net_moment_μB_per_formula_unit": 1.96, "magnetisation_T": 0.26, "site_moments_μB": {"V": -1.33, "Mn": 3.33, "P": 0.03}, "spin_polarisation_at_fermi_level_percent": -76, "list_of_orders": [{"order": "the ground state's order (spins opposed in all of the Mn–V pairs at 2.73 Å, none of the V–V pairs at 3.86 Å and all of the Mn–V pairs at 5.94 Å)", "energy_meV_per_magnetic_atom": 0}, {"order": "spins opposed in all of the Mn–V pairs at 2.73 Å, none of the V–V pairs at 3.86 Å and none of the Mn–V pairs at 5.94 Å", "energy_meV_per_magnetic_atom": 20}, {"order": "spins opposed in half of the Mn–V pairs at 2.73 Å, half of the V–V pairs at 3.86 Å and half of the Mn–V pairs at 5.94 Å (0.7 μB on V)", "energy_meV_per_magnetic_atom": 142}]}, "structure": {"cell": {"a": 3.857, "c": 11.872}, "sites": [["Ca", "2a", 0, 0, 0], ["V", "2c", 0, 0.5, 0.25], ["Mn", "2d", 0, 0.5, 0.75], ["P", "4e", 0, 0, 0.3686]], "relaxed_in": "r²SCAN", "starting_structure": "a calculated one from the Alexandria database"}, "ground_state": {"method": "r²SCAN", "program": "dft", "energy_above_hull_meV_per_atom": 82}, "notes_on_the_results": {"notes": ["By their coarse meshes of k-points, the list's energies can be several meV off.", "The polarisation is averaged over about 0.1 eV, and is negative since it favours the minority spin.", "Spins are opposed in all of the Mn–V pairs at 2.73 Å and in none of the Mn–Mn pairs at 3.86 Å.", "This is the lowest state found from nine collinear starts. The list's distances and energies, per V or Mn atom, are from rougher runs with fewer k-points, on the structure relaxed from parallel spins. Some spins of a parallel start turned over by themselves, so there is no relaxed parallel state to compare with. The list leaves out further states, from +155 up.", "It isn't a half-metal: the majority spin has a gap of 0.12 eV, but the Fermi level lies 0.11 eV below it."]}}